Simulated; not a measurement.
{"formula": "Ba4CoI2O12", "space_group": "R-3m", "property": "band gap", "method": {"name": "HSE06, without phonons or spin–orbit coupling, but for the values that name the coupling", "program": "dft", "known_error": "In our tests on 44 magnetic insulators of 3d metals, HSE06 missed the measured gap, mostly an edge of absorption, by 0.7 eV on average, and was usually too wide."}, "notes": ["Whether the gap is direct is judged in the zone of the magnetic cell, which is twice as large as the crystal's primitive cell and folds its bands.", "Excitations within a partly filled d shell can absorb light far below this gap.", "That is with the moments along c, and is only an estimate, since a magnet's band edges may be other states in the two methods.", "The remaining notes are on the crystal's structure and ground state.", "r²SCAN can choose the wrong magnetic order, or give one to a crystal that really has none."], "structure": {"cell": {"a": 5.737, "c": 28.272}, "sites": [["Ba", "6c", 0, 0, 0.1336], ["Ba", "6c", 0, 0, 0.2906], ["Co", "3a", 0, 0, 0], ["I", "6c", 0, 0, 0.417], ["O", "18h", 0.1572, 0.8428, 0.6236], ["O", "18h", 0.1578, 0.8422, 0.4521]], "relaxed_in": "r²SCAN", "starting_structure": "a calculated one from the Open Quantum Materials Database"}, "values": {"band_gap_eV": 3.01, "gap_type": "indirect", "least_direct_gap_eV": 3.09, "band_gap_with_spin_orbit_eV": 3.01}, "ground_state": {"method": "r²SCAN", "program": "dft", "energy_above_hull_meV_per_atom": 48, "band_gap_eV": 1.35, "band_gap_with_spin_orbit_eV": 1.36, "magnetic_order": "antiferromagnetic"}, "notes_on_the_results": {"notes": ["Spin–orbit coupling doesn't change the gap in r²SCAN on this structure, and so is taken not to change HSE06's."]}, "run_times": {"this_property": ["HSE06 single point with band energies (38 atoms, 16 k-points, bands at 4 k-points, spin-polarised): 1.7 min on 32 vCPUs (Intel Xeon)."]}}